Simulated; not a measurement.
{"formula": "ZnGaAsS", "space_group": "R3m", "property": "spin–orbit splittings at the band edges", "method": {"name": "r²SCAN with spin–orbit coupling", "program": "dft", "known_error": "In our tests on 11 semiconductors with no atom heavier than tellurium, r²SCAN's split-off energies were typically 5% under the measured ones (in Carrier and Wei, arXiv:cond-mat/0403409), while its gaps are usually too narrow, and its spin splittings have had only one test against measurement (Sakano et al., arXiv:1205.3005)."}, "notes": ["The bands, and so the gap, were made self-consistent with spin–orbit coupling, with no atom moved.", "The remaining notes are on the crystal's structure and ground state.", "The gap in r²SCAN is typically 20 to 30% too narrow, by our tests."], "structure": {"cell": {"a": 3.922, "c": 19.158}, "sites": [["Zn", "3a", 0, 0, 0], ["Ga", "3a", 0, 0, 0.4974], ["As", "3a", 0, 0, 0.8732], ["S", "3a", 0, 0, 0.3748]], "relaxed_in": "r²SCAN", "starting_structure": "a calculated one, made by putting other elements into a structure from the Materials Project or the Crystallography Open Database and relaxing it with the learned potential PET-OMat"}, "values": {"r²SCAN_gap_without_the_coupling_eV": 1.49, "r²SCAN_gap_with_the_coupling_eV": 1.39, "valence_top_at": "Γ", "conduction_bottom_at": "Γ", "valence_spin_splitting_meV": 0, "valence_spin_splitting_coefficient_α_eV_Å": "under 0.05", "conduction_spin_splitting_meV": 0, "conduction_spin_splitting_coefficient_α_eV_Å": "under 0.05"}, "ground_state": {"method": "r²SCAN", "program": "dft", "energy_above_hull_meV_per_atom": 40, "magnetic_order": "none"}, "notes_on_the_results": {"notes": ["Without the coupling, neither edge is a threefold level that lies clear of the other bands, so no split-off energy is given.", "Spins at the valence edge: the band's two branches lie within 1 meV of each other. Near Γ they have no splitting that is linear in k, or one with a coefficient under 0.05 eV Å.", "Spins at the conduction edge: the band's two branches lie within 1 meV of each other. Near Γ they have no splitting that is linear in k, or one with a coefficient under 0.05 eV Å."]}, "run_times": {"this_property": ["r²SCAN+SOC single point with band energies (4 atoms, 108 k-points, with a search for the band edges): 22 s on 4 vCPUs (AMD EPYC)."]}}